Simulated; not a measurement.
{"formula": "Tl2SnBr6", "space_group": "I4/m", "property": "refractive index and optical absorption", "method": {"name": "r²SCAN+rVV10 by independent particles, moved to HSE06's gap, without excitons, local fields, phonons or spin–orbit coupling", "program": "dft", "known_error": "In our tests on 54 crystals with direct gaps over 1.2 eV, it missed the refractive index measured below the gap by 3% on average, while Abbe numbers were about a quarter too high, and absorption near the edge was often only half the measured."}, "notes": ["If p, d or f levels of Tl form a band edge, spin–orbit coupling mixes them, which can brighten a weak or forbidden transition, though not one that parity forbids.", "The onsets share the error of HSE06's gap. In our tests on 150 semiconductors to which it gave 1 to 4 eV, HSE06 missed the measured gap by 0.3 eV on average, and was up to about 1 eV too narrow in ionic ones.", "In our tests on five halides of Tl or Pb, HSE06's gap with the coupling was 0.4 to 1.0 eV narrower than the measured one.", "The remaining notes are on the crystal's structure and ground state.", "Without spin–orbit coupling, the gap in r²SCAN+rVV10 of a halide of Tl or Pb is typically about 10% too narrow."], "caution": "Some of these results are doubtful; see the notes after them.", "structure": {"cell": {"a": 7.205, "c": 10.85}, "sites": [["Tl", "4d", 0, 0.5, 0.25], ["Sn", "2a", 0, 0, 0], ["Br", "4e", 0, 0, 0.2425], ["Br", "8h", 0.2084, 0.2958, 0]], "relaxed_in": "r²SCAN+rVV10", "starting_structure": "a calculated one, made by putting other elements into a structure from the Materials Project or the Crystallography Open Database and relaxing it with the learned potential PET-OMat"}, "values": {"refractive_index_at_long_wavelengths": 2.15, "electronic_permittivity": 4.61, "refractive_index_at_589_nm": 2.26, "refractive_index_at_589_nm_by_polarisation": {"across c": 2.26, "along c": 2.25}, "birefringence_at_long_wavelengths": 0.004, "birefringence_at_589_nm": 0.019, "abbe_number": null, "onset_of_direct_absorption_at_1_per_μm_eV": 2.58, "onset_above_band_gap_eV": 0.32, "onset_of_direct_absorption_at_10_per_μm_eV": 3.5, "direct_absorption_at_589_nm_per_μm": 0, "efficiency_of_an_ideal_solar_cell_0.5_μm_thick_by_direct_absorption_percent": 9.0}, "ground_state": {"method": "r²SCAN+rVV10", "program": "dft", "energy_above_hull_meV_per_atom": 0, "magnetic_order": "none"}, "notes_on_the_results": {"notes": ["Every transition is moved up by 0.65 eV, which makes the least direct gap 2.53 eV, as in HSE06. The band gap in HSE06 is 2.26 eV, and without phonons nothing is absorbed between the two.", "The transition across r²SCAN+rVV10's least direct gap, at Γ, is forbidden or nearly so: its Kane energy 2|p|²/m is under 0.01 eV. The first transition at that point whose mean Kane energy is 1 eV or more lies 0.36 eV higher.", "The polarisations' onsets lie close together: their spread, from where one reaches 1 per μm to where all do, is 0.02 eV.", "Up to 10 eV, the mean ε₂, smoothed by 0.1 eV, has peaks of 2.0 at 3.9 eV and 11 at 6.5 eV.", "The mean index rises by 0.1530 from 656 to 486 nm, for an Abbe number of 8.2, which doesn't count, since the crystal absorbs at or near those wavelengths.", "Sunlight (AM1.5G) offers 9.6 mA/cm² above the band gap of 2.26 eV, of which a film 500 nm thick on a mirror, with no reflection at its front, absorbs 5.0 by direct transitions. With only the radiative loss of a perfect absorber with that gap, a film's efficiency would be 9.0%.", "Spin–orbit coupling, which is left out, narrows the least direct gap by 0.12 eV, and may move the onsets by as much."]}, "run_times": {"this_property": ["HSE06 single point with band energies (9 atoms, 4×4×4 k-mesh, bands at 2 k-points): 46 s on 16 vCPUs (Intel Xeon).", "r²SCAN+rVV10 single point with independent-particle optics (9 atoms, 4×4×4 k-mesh, 91 bands, k·p interpolation between the k-points): 45 s on 4 vCPUs (Intel Xeon).", "r²SCAN+rVV10 single point with independent-particle optics (9 atoms, 4×4×4 k-mesh, 1 k-point for the optics, 18 empty bands): 29 s on 4 vCPUs (Intel Xeon).", "Together these used 17 vCPU-minutes."]}}